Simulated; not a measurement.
{"formula": "C4H2N2NiO5S", "space_group": "P2_1", "property": "magnetic ordering temperature, exchange couplings and magnons", "method": {"name": "r²SCAN+rVV10 fit to collinear orders' energies, with a classical Monte Carlo", "program": "The DFT code and UppASD 6.0.2", "known_error": "On insulators in our tests, it came within a quarter of the measured ordering temperature for 8 of 17, and was mostly too high."}, "notes": ["These values belong to the calculated collinear order, which may well not be the real one, and another order would have others.", "The couplings are from the energies of collinear orders, with the relaxed crystal held. 14 runs were made, in cells of up to 120 atoms. The k-meshes have 8 to 18 points.", "The magnons are from linear spin-wave theory without anisotropy.", "The Curie–Weiss temperature is much rougher than an ordering temperature, and can have the wrong sign where couplings compete.", "A coupling's neighbours are the number of such pairs that an atom of its first site has, on average.", "With the same couplings, quantum spins S would have mean-field and Curie–Weiss temperatures (S + 1)/S times as large as these classical ones.", "For Cr, Mn, Fe and Ni, r²SCAN's couplings are about 1.2 to 2.2 times too strong (judging by Alaei et al., arXiv:2504.15764). Classical spins order too low, which partly hides that in the temperature.", "An element's sites are numbered as they come in the structure.", "The remaining notes are on the crystal's structure and ground state.", "Without a U, the gap in r²SCAN+rVV10 of a compound with moments on an open d shell can be several times too narrow.", "r²SCAN+rVV10 can choose the wrong magnetic order, or give one to a crystal that really has none."], "structure": {"cell": {"a": 7.037, "b": 7.018, "c": 12.971, "beta": 91.44}, "sites": [["Ni", "2a", 0.2054, 0, 0.3191], ["Ni", "2a", 0.2795, 0.996, 0.8201], ["C", "2a", 0.0917, 0.6901, 0.192], ["C", "2a", 0.1904, 0.824, 0.121], ["C", "2a", 0.2026, 0.6588, 0.9352], ["C", "2a", 0.228, 0.8133, 0.0146], ["C", "2a", 0.4029, 0.9243, 0.5103], ["C", "2a", 0.4195, 0.9302, 0.6191], ["C", "2a", 0.4235, 0.3703, 0.3064], ["C", "2a", 0.451, 0.407, 0.5717], ["O", "2a", -0.0052, 0.5601, 0.152], ["O", "2a", 0.0646, 0.5866, 0.6718], ["O", "2a", 0.1064, 0.7304, 0.2868], ["O", "2a", 0.1745, 0.4916, 0.9601], ["O", "2a", 0.2212, 0.717, 0.8425], ["O", "2a", 0.2806, 0.3913, 0.5481], ["O", "2a", 0.289, 0.2762, 0.3404], ["O", "2a", 0.3585, 0.2721, 0.8295], ["O", "2a", 0.4491, 0.4145, 0.2134], ["O", "2a", 0.4811, 0.9189, 0.3361], ["N", "2a", 0.2259, 0.9624, 0.4771], ["N", "2a", 0.2351, 0.993, 0.1613], ["N", "2a", 0.257, 0.9816, 0.6621], ["N", "2a", 0.3002, 0.9752, 0.9798], ["H", "2a", 0.1276, 0.6221, 0.7379], ["H", "2a", 0.1477, 0.4957, 0.6359], ["H", "2a", 0.2751, 0.3586, 0.8681], ["H", "2a", 0.4024, 0.3366, 0.767], ["S", "2a", 0.0916, 0.0106, 0.5734], ["S", "2a", 0.3179, 0.1317, 0.0719]], "relaxed_in": "r²SCAN+rVV10", "starting_structure": "a measured one from the Crystallography Open Database"}, "values": {"neel_temperature_K": null, "mean_field_temperature_K": 41, "curie_weiss_temperature_K": -36, "model_keeps_the_order": true, "magnon_bandwidth_meV": 11, "fastest_magnon_speed_km_per_s": 9.7, "slowest_magnon_speed_km_per_s": 1.0, "mean_spins_with_what_they_induce_μB": {"Ni1": 2.0, "Ni2": 2.0}, "chief_couplings": [{"pair": "Ni1–Ni2", "distance_Å": 5.21, "neighbours": 1, "spins": "parallel", "J_meV": 0.6}, {"pair": "Ni1–Ni2", "distance_Å": 5.37, "neighbours": 1, "spins": "parallel", "J_meV": 0.12}, {"pair": "Ni1–Ni2", "distance_Å": 6.51, "neighbours": 1, "spins": "opposed", "J_meV": -5.07}, {"pair": "Ni1–Ni2", "distance_Å": 6.51, "neighbours": 1, "spins": "opposed", "J_meV": -4.83}]}, "ground_state": {"method": "r²SCAN+rVV10", "program": "dft", "energy_above_hull_meV_per_atom": 178, "magnetic_order": "antiferromagnetic"}, "notes_on_the_results": {"notes": ["They are fitted to E = −Σ J e·e over pairs of unit vectors, so a positive J favours parallel spins. There are 7 couplings, out to 6.6 Å, which take in those of longer bonds. Of the couplings, 3 are too small to tell from none, and taken as none. The fit misses the energies by 0.02 meV per spin, where those energies span 11 meV per spin.", "All of one atom's couplings add up to: Ni1 +10.6, Ni2 +10.6 meV. In such a sum each counts as positive where it favours this order. In the model, parallel spins lie 9.9 meV per spin above this order, with the structure held.", "In the model this order is stable against every small turn, so no spiral, canting or other order lies lower.", "In a classical Monte Carlo (UppASD) it orders at 13 K, against 41 K in mean field. In one direction the order has next to no stiffness, so the Monte Carlo's figure depends much on the shape of the sample that was simulated, and isn't given as a value."]}, "run_times": {"this_property": ["r²SCAN+rVV10 single point, 14 runs (spin-polarised): from 22 s (60 atoms, 18 k-points) to 47 s (120 atoms, 12 k-points) on 16 vCPUs (AMD EPYC), summing to 8.3 min.", "UppASD, classical Heisenberg Monte Carlo temperature scan with the model's ground state and spin waves (4 spins and 8 couplings per cell, supercells of some thousands of spins): 29 s on 16 vCPUs (AMD EPYC).", "Together these used 2.3 vCPU-hours."]}}